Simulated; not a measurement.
{"formula": "Ca3Si3O8(OH)2", "space_group": "P-1", "property": "spin–orbit splittings at the band edges", "method": {"name": "r²SCAN with spin–orbit coupling", "program": "dft", "known_error": "In our tests on 11 semiconductors with no atom heavier than tellurium, r²SCAN's split-off energies were typically 5% under the measured ones (in Carrier and Wei, arXiv:cond-mat/0403409), while its gaps are usually too narrow, and its spin splittings have had only one test against measurement (Sakano et al., arXiv:1205.3005)."}, "notes": ["The bands, and so the gap, were made self-consistent with spin–orbit coupling, with no atom moved.", "The crystal has an inversion, which with time reversal keeps every level twofold, so no band's spins are split.", "Coordinates of k are in the reciprocal axes of the conventional cell.", "The remaining notes are on the crystal's structure and ground state.", "The gap in r²SCAN is typically 20 to 30% too narrow, by our tests."], "values": {"r²SCAN_gap_without_the_coupling_eV": 5.53, "r²SCAN_gap_with_the_coupling_eV": 5.53, "valence_top_at": "zone-boundary point k = (0, 0.5, 0)", "conduction_bottom_at": "Γ", "valence_spin_splitting_meV": 0, "valence_spin_splitting_coefficient_α_eV_Å": 0, "conduction_spin_splitting_meV": 0, "conduction_spin_splitting_coefficient_α_eV_Å": 0}, "structure": {"cell": {"a": 6.805, "b": 6.953, "c": 9.473, "alpha": 95.74, "beta": 108.68, "gamma": 95}, "sites": [["Ca", "2i", 0.1825, 0.2792, 0.3446], ["Ca", "2i", 0.2427, 0.096, 0.6801], ["Ca", "2i", 0.2676, 0.847, 0.0082], ["H", "2i", 0.0211, 0.4006, 0.6538], ["H", "2i", 0.0862, 0.4694, 0.8796], ["Si", "2i", 0.2705, 0.8023, 0.3759], ["Si", "2i", 0.2762, 0.304, 0.0489], ["Si", "2i", 0.3289, 0.6239, 0.661], ["O", "2i", 0.089, 0.1919, 0.0884], ["O", "2i", 0.0899, 0.6079, 0.2947], ["O", "2i", 0.1477, 0.9748, 0.4193], ["O", "2i", 0.1972, 0.7697, 0.7254], ["O", "2i", 0.2061, 0.4079, 0.5926], ["O", "2i", 0.2118, 0.5008, 0.9693], ["O", "2i", 0.3661, 0.1594, 0.9481], ["O", "2i", 0.4015, 0.8559, 0.2706], ["O", "2i", 0.4136, 0.7212, 0.5323], ["O", "2i", 0.4466, 0.3949, 0.2136]], "relaxed_in": "r²SCAN", "starting_structure": "a measured one from the Crystallography Open Database"}, "ground_state": {"method": "r²SCAN", "program": "dft", "energy_above_hull_meV_per_atom": 0, "magnetic_order": "none"}, "notes_on_the_results": {"notes": ["Without the coupling, neither edge is a threefold level that lies clear of the other bands, so no split-off energy is given."]}, "run_times": {"this_property": ["r²SCAN+SOC single point with band energies (36 atoms, 24 k-points, with a search for the band edges over many further k-points): 38 s on 16 vCPUs (AMD EPYC)."]}}